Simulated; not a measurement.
{"formula": "Ba3V2O8", "space_group": "R-3m", "property": "relaxed structure and ground state", "method": {"name": "B3LYP", "program": "dft", "in_general": "The crystal is relaxed with density functional theory in a plane-wave PAW code, using B3LYP, a hybrid functional that was fitted to molecules, with a fifth of exact exchange, with spin. DFT starts from a learned potential's guess (PET-MAD or PET-OMat) where that lies near the starting structure, and from the starting structure too where the guess goes far. A few collinear magnetic orders are tried wherever a moment survives, and the relaxation keeps the starting symmetry unless such an order lowers it. All this is at 0 K, for perfectly ordered crystals, without zero-point energy, spin–orbit coupling, a Hubbard U or long-range dispersion forces. Here r²SCAN relaxes each crystal first and searches its magnetic orders. B3LYP then relaxes it again on a coarser k-mesh, and its energy is corrected to the usual mesh by the change that r²SCAN shows between the two. In HSE06, where we tested it, that leaves an error of about 2 meV per atom in an insulator, and up to 20 in a metal. Where both functionals give a crystal no moments and a gap of over 0.15 eV, and r²SCAN shows that the coarser mesh displaces its structure, that is corrected in the same way."}, "values": {"volume_Å3_per_atom": 16.51, "density_g_per_cm3": 4.97, "band_gap_eV": 5.68, "least_direct_gap_eV": 5.84, "magnetic_order": "none"}, "structure": {"cell": {"a": 5.889, "c": 21.433}, "sites": [["Ba", "3a", 0, 0, 0], ["Ba", "6c", 0, 0, 0.2054], ["V", "6c", 0, 0, 0.4069], ["O", "6c", 0, 0, 0.328], ["O", "18h", 0.1588, 0.8412, 0.5665]], "relaxed_in": "B3LYP", "starting_structure": "a measured one from the Crystallography Open Database", "before_relaxation": {"space_group": "R-3m", "cell": {"a": 5.773, "c": 21.339}, "sites": [["Ba", "3a", 0, 0, 0], ["Ba", "6c", 0, 0, 0.2051], ["V", "6c", 0, 0, 0.4073], ["O", "6c", 0, 0, 0.3282], ["O", "18h", 0.1616, 0.8384, 0.5655]]}}, "measured": ["Measured at an unlisted temperature: a = 5.773 Å and c = 21.339 Å (Solid State Sciences 10, 370, 2008; COD 9017819). The relaxed volume is 4.5% larger. In the measured cell, the relaxed fractional coordinates put every atom within 0.04 Å of its measured place."], "notes_on_the_results": {"notes": ["Relaxed Ba₃V₂O₈: space group R-3m, 13 atoms in the primitive cell, 16.51 Å³ per atom, 4.97 g/cm³", "Neighbours: Ba1 has 12 O (6 at 2.79 and 6 at 3.40 Å). Ba2 has 10 O (1 at 2.63, 3 at 2.87 and 6 at 3.00 Å). V has 4 O (1 at 1.69 and 3 at 1.72 Å) [VO₄ tetrahedron]. O1 has 1 V at 1.69 Å and 4 Ba (1 at 2.63 and 3 at 3.40 Å). O2 has 1 V at 1.72 Å and 4 Ba (1 at 2.79, 1 at 2.87 and 2 at 3.00 Å). The shortest Ba–V distance is 3.59 Å, Ba–Ba 3.78 Å and V–V 3.99 Å.", "Formation energy: −3.164 eV per atom, from bcc Ba (space group Im-3m), bcc V (space group Im-3m) and O₂ molecules.", "Magnetism: no moments.", "r²SCAN had relaxed the crystal to 15.89 Å³ per atom.", "Band gap (B3LYP): 5.68 eV, indirect, from the zone-boundary point k = (0, 0, 1.5) to the zone-boundary point k = (0.5, 0, 0.5). The least direct gap is 5.84 eV, at the zone-boundary point k = (0.5, 0, 0.5). On this structure r²SCAN's gap is 4.19 eV, and its least direct gap is 4.34 eV. Here k is in the reciprocal axes of the conventional cell."]}, "run_times": {"this_calculation": ["r²SCAN single point, 4 runs (13 atoms): from 4 s (196 k-points) to 10 s (50 k-points, spin-polarised) on 4 vCPUs, summing to 26 s.", "r²SCAN relaxation (13 atoms, 50 k-points, 6 steps): 17 s on 4 vCPUs (Intel Xeon Platinum 8375C).", "B3LYP relaxation (13 atoms, 16 k-points, 7 steps): 26 s on 16 vCPUs (AMD EPYC).", "r²SCAN single point with band energies, 3 runs (13 atoms, 50 k-points): from 6 s (bands at 11 k-points) to 12 s (bands at 49 k-points) on 4 vCPUs (AMD EPYC), summing to 25 s.", "B3LYP single point with band energies (13 atoms, 25 k-points, bands at 2 k-points): 8 s on 16 vCPUs (AMD EPYC).", "Together these used 14 vCPU-minutes."]}}